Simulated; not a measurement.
{"formula": "In2SnBi", "space_group": "P4mm", "property": "relaxed structure and formation energy", "method": {"name": "r²SCAN+rVV10", "program": "dft"}, "notes": ["A learned potential took the relaxation's first steps, and DFT finished it. No distortion of lower symmetry was looked for, except any that an order of spins or orbitals brings, so the crystal may be unstable against one.", "The values with spin–orbit coupling rest on a further run, with no atom moved. All the others leave it out.", "The hull is built from a list of measured and predicted phases of these elements, in the same method. Most of those were relaxed by a learned potential and then loosely by DFT, which in a few left the potential's cell as it was.", "Without spin–orbit coupling, which lowers free atoms of Tl, Pb, Bi and Po, the cohesive energy is too high.", "The states at the Fermi level are averaged over about 0.1 eV.", "A label such as In1 counts that element's sites, in the structure's order.", "The formation energy is relative to fcc In, grey Sn and rhombohedral Bi.", "Our list of phases has no other structure of this formula, so none was compared."], "structure": {"cell": {"a": 3.29, "c": 10.227}, "sites": [["In", "1a", 0, 0, 0], ["In", "1b", 0.5, 0.5, 0.2395], ["Sn", "1a", 0, 0, 0.4732], ["Bi", "1b", 0.5, 0.5, 0.7438]], "relaxed_in": "r²SCAN+rVV10", "before_relaxation": {"source": "a calculated one, made by putting other elements into a structure from the Materials Project or the Crystallography Open Database and relaxing it with the learned potential PET-OMat", "space_group": "P4mm", "cell": {"a": 3.428, "c": 9.975}, "sites": [["In", "1a", 0, 0, 0], ["In", "1b", 0.5, 0.5, 0.2445], ["Sn", "1a", 0, 0, 0.483], ["Bi", "1b", 0.5, 0.5, 0.7429]]}}, "values": {"formation_energy_eV_per_atom": 0.102, "energy_above_hull_meV_per_atom": 122, "cohesive_energy_eV_per_atom": 2.72, "band_gap_eV": 0.0, "states_at_fermi_level_per_eV_per_atom": 0.51, "unenhanced_sommerfeld_coefficient_mJ_per_K2_per_mol_of_atoms": 1.21, "density_g_per_cm3": 8.36, "volume_Å3_per_atom": 27.68, "magnetic_order": "none", "formation_energy_with_spin_orbit_eV_per_atom": 0.098, "band_gap_with_spin_orbit_eV": 0.0, "states_at_fermi_level_with_spin_orbit_per_eV_per_atom": 0.48, "dimensions_of_bonding": 3, "is_polar": true, "nearest_neighbours_Å": {"Bi–Bi": 3.29, "In–In": 3.29, "Sn–Sn": 3.29}, "neighbours": {"In1": "8 In (4 at 3.29 and 4 at 3.38 Å) and 4 Bi at 3.50 Å [cuboctahedron]", "In2": "8 In (4 at 3.29 and 4 at 3.38 Å) and 4 Sn at 3.34 Å [cuboctahedron]", "Sn": "4 Sn at 3.29 Å, 4 In at 3.34 Å and 4 Bi at 3.62 Å [cuboctahedron]", "Bi": "4 Bi at 3.29 Å, 4 In at 3.50 Å and 4 Sn at 3.62 Å [cuboctahedron]"}, "lowest_mixture_of_other_formulas": [{"formula": "InBi", "space_group": "F-43m", "share_of_atoms": 0.5, "formation_energy_eV_per_atom": -0.04, "structure_is_from": "the Materials Project"}, {"formula": "In", "share_of_atoms": 0.25}, {"formula": "Sn", "share_of_atoms": 0.25}], "energy_above_that_mixture_meV_per_atom": 122}, "notes_on_the_results": {"notes": ["The InBi in the mixture lies 13 meV per atom below a measured form, which is in space group P4/nmm (COD 9008957).", "No lower state came from starting with parallel or opposed spins."], "on_the_method": {"known_error": "On compounds with a large volume per atom in our tests, it missed measured formation enthalpies by 0.06 eV per atom and volumes by 1.7% on average. Its competing phases and elements may have used any of our builds. Put on one zero, their energies agreed within 0.13 meV per atom in nine of ten, but about one magnetic run in fifty ended in another state."}}, "run_times": {"relaxation_and_ground_state": ["r²SCAN+rVV10 single point, 8 runs: from 7 s (4 atoms, 288 k-points, light settings) to 18 s (8 atoms, 144 k-points, spin-polarised, light settings) on 4 vCPUs (AMD EPYC), summing to 95 s.", "r²SCAN+rVV10 relaxation (4 atoms, 324 k-points, 6 steps): 15 s on 4 vCPUs (AMD EPYC).", "r²SCAN+rVV10 relaxation (4 atoms, 1,960 k-points, 8 steps): 27 s on 16 vCPUs (AMD EPYC).", "r²SCAN+rVV10 single point with band energies (4 atoms, 392 k-points, bands at 196 k-points): 19 s on 4 vCPUs (AMD EPYC).", "r²SCAN+rVV10 single point with density of states (4 atoms, 1,350 k-points): 22 s on 4 vCPUs (AMD EPYC).", "r²SCAN+rVV10+SOC single point with density of states (4 atoms, 1,350 k-points): 20 s on 16 vCPUs (AMD EPYC).", "Together these used 23 vCPU-minutes."]}}